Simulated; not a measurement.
{"formula": "RbLaUS4", "space_group": "Imma", "property": "refractive index and optical absorption", "method": {"name": "r²SCAN+rVV10 by independent particles, moved to HSE06's gap, without excitons, local fields, phonons or spin–orbit coupling", "program": "dft", "known_error": "We have no test on magnets, and in our tests on 54 other crystals with direct gaps over 1.2 eV, it missed the refractive index measured below the gap by 3% on average."}, "notes": ["Spin–orbit coupling, which is left out, splits a partly filled f shell, and may change the gap and this spectrum markedly.", "The onsets share the error of HSE06's gap. We have no test on such magnets, and in our tests on four magnetic dioxides of actinides HSE06 missed the measured gap by 0.3 eV on average.", "The remaining notes are on the crystal's structure and ground state.", "A partly filled 5f shell has several states in r²SCAN, and a calculation can end in one that is up to 0.1 eV per atom above the lowest, with another gap and another ranking of the magnetic orders.", "The ground state's moments on uranium are the spins alone, without the orbital moments that spin–orbit coupling brings. The real moments on uranium, and their order, may be quite different, or they may vanish.", "r²SCAN puts the filled 5f levels of uranium too high and the empty ones too low, so the real gap may be much wider than r²SCAN's.", "With spin–orbit coupling a gap in r²SCAN+rVV10 is usually too narrow, so it needn't be nearer the real one than the gap without.", "r²SCAN+rVV10 can choose the wrong magnetic order, or give one to a crystal that really has none."], "structure": {"cell": {"a": 8.449, "b": 8.869, "c": 12.097}, "sites": [["Rb", "4e", 0, 0.25, 0.6323], ["La", "4a", 0, 0, 0], ["U", "4c", 0.25, 0.25, 0.25], ["S", "8h", 0, 0.0518, 0.238], ["S", "8i", 0.2175, 0.25, 0.0282]], "relaxed_in": "r²SCAN+rVV10", "starting_structure": "a calculated one from the Alexandria database"}, "values": {"refractive_index_at_long_wavelengths": 2.07, "electronic_permittivity": 4.27, "refractive_index_at_589_nm": 2.16, "refractive_index_at_589_nm_by_polarisation": {"along a": 2.24, "along b": 2.09, "along c": 2.13}, "birefringence_at_long_wavelengths": 0.092, "birefringence_at_589_nm": 0.153, "abbe_number": null, "onset_of_direct_absorption_at_1_per_μm_eV": 2.77, "onset_above_band_gap_eV": 0.24, "onset_of_direct_absorption_at_10_per_μm_eV": 2.85, "direct_absorption_at_589_nm_per_μm": 0, "efficiency_of_an_ideal_solar_cell_0.5_μm_thick_by_direct_absorption_percent": 7.8}, "ground_state": {"method": "r²SCAN+rVV10", "program": "dft", "energy_above_hull_meV_per_atom": 123, "magnetic_order": "antiferromagnetic"}, "notes_on_the_results": {"notes": ["Every transition is moved up by 1.89 eV, which makes the least direct gap 2.57 eV, as in HSE06. The band gap in HSE06 is 2.53 eV, and without phonons nothing is absorbed between the two.", "The transition across r²SCAN+rVV10's least direct gap is forbidden or nearly so: its Kane energy 2|p|²/m is under 0.01 eV. No transition at that point up to 3.0 eV higher has a mean Kane energy of 1 eV.", "Some polarisation reaches 1 per μm at 2.68 eV, and at 3.02 eV all of them do, a spread of 0.34 eV. By axis, it is first reached at 2.68 eV along a, 2.84 eV along b and 2.85 eV along c.", "Up to 10 eV, the mean ε₂, smoothed by 0.1 eV, has 5 peaks, of which the lowest in energy and the most prominent are 1.1 at 2.9 eV, 4.2 at 5.5 eV, 6.0 at 6.6 eV and 5.8 at 7.7 eV.", "The mean index rises by 0.1131 from 656 to 486 nm, for an Abbe number of 10.2, which doesn't count, since the crystal absorbs at or near those wavelengths.", "Sunlight (AM1.5G) offers 5.8 mA/cm² above the band gap of 2.53 eV, of which a film 500 nm thick on a mirror, with no reflection at its front, absorbs 3.8. With only the radiative loss of a perfect absorber with that gap, a film's efficiency would be 7.8%. That is as uncertain as the absorption near the edge.", "The shift exceeds the gap that it corrects, so the strength of the absorption near the edge is uncertain. Where that absorption is strong, the index is uncertain too, even at long wavelengths. In a magnet one shift for all transitions is crude, and those within an ion's own shell, which colour many such crystals, are missing. With uranium, spin–orbit coupling could lower the edge by anything from almost nothing to about 1.2 eV, and no value from this spectrum is corrected for that. If p, d or f levels of uranium form a band edge, spin–orbit coupling mixes them, which can brighten a weak or forbidden transition, though not one that parity forbids, and can shrink the spread between polarisations. r²SCAN+rVV10 misplaces the f levels of La and uranium, so the transitions from or to them are unreliable."]}, "run_times": {"this_property": ["HSE06 single point with band energies, 2 runs (28 atoms, 15 k-points, bands at 5 k-points, spin-polarised): 50 to 89 min each on 32 vCPUs (Intel Xeon).", "PBEsol+U single point, 2 runs (28 atoms, 3 k-points, spin-polarised): 33 s to 8.6 min each on 4 vCPUs (Intel Xeon).", "PBEsol+U search for the lowest filling of the orbitals (28 atoms, 3 k-points, spin-polarised, light settings): 4.0 min on 4 vCPUs (Intel Xeon).", "r²SCAN+rVV10 single point with independent-particle optics, with its SCF unconverged, 4 runs (28 atoms, 64 k-points, spin-polarised): from 11 min (1 k-point for the optics, 141 empty bands) to 30 min (252 empty bands) on 16 vCPUs (Intel Xeon), summing to 90 min.", "r²SCAN+rVV10 single point with independent-particle optics, 2 runs (28 atoms, 64 k-points, spin-polarised): 43 min (1 k-point for the optics, 141 empty bands) and 56 min (252 empty bands, k·p interpolation between the k-points) on 32 vCPUs (Intel Xeon).", "Together these used 152 vCPU-hours."]}}